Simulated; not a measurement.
{"property": "binding energies and charge levels of a defect pair", "host": "silicon", "formula": "Si", "space_group": "Fd-3m", "defect": "Bi on a site of Si next to Bi on a site of Si", "symbol": "Bi_Si–Bi_Si", "method": "The defects' values and the gaps are calculated by DFT, and not measured. The main ones are the hybrid HSE06's, with r²SCAN's beside them where those were obtained. The program is the DFT code, a plane-wave PAW code, at 420 eV, with one mean-value k-point in each supercell. In every functional the cell is held at r²SCAN's lattice, and the host's sites and the distances between them are r²SCAN's. At each charge r²SCAN relaxed many starts in the small cell (sites, bonds made or broken, spins and random moves), and the best of those in the main cell. HSE06 then relaxed the best few at the charges that might be stable, with further starts where a carrier might settle on one atom. In the main cell the lowest states' energies add r²SCAN's change from that k-point to a 2×2×2 mesh. Charged cells have Kumagai and Oba's correction (Phys. Rev. B 89, 195205), by our own code, with the static permittivity. Band edges are the perfect crystal's in the same functional, a hybrid's from a coarse mesh plus r²SCAN's change to a fine one, and they aren't shifted to the measured gap. As a check of the size, r²SCAN's lowest structures were relaxed again in the large cell. There is no spin–orbit coupling, dispersion term or vibrational energy. Each run's spin is collinear and fixed. Open shells with no net spin were tried only on dangling bonds in a covalent crystal, or where some moments had turned over by themselves. Holes on separate anions were mostly tried only with parallel spins, so their net spin is undecided.", "known_error": "Against 60 measured levels of pairs, most of them in Si and none a deep one in an oxide, this method's HSE06 missed by 0.09 eV on average and by at most 0.42, so close levels or spins may be in the wrong order, and 14 of the 60 came out metastable or at or beyond a band's edge. Against 18 measured binding energies HSE06 missed by 0.21 eV on average and by at most 0.74, nearly always binding too strongly. Other functionals' values weren't checked against measurements. Levels in wide-gap oxides and nitrides are probably less sure, since they move with the share of exact exchange. The large cell moved about 95% of r²SCAN's levels and bindings by 0.09 eV or less, though it tends to move a layered host's further. Searching 61 defects again, with three times the random moves, found a lower state in HSE06 for 5 of them, by 0.2 to 0.5 eV, and at 7 of 183 stable charges.", "definitions": "The two parts are nearest neighbours of their kinds of site, and an interstitial lies beside its partner or on an atom beside it. A binding energy is the separate parts' energy less the pair's, so it's positive where they attract. At a fixed charge the parts share it in the cheapest way that their counted states allow, which may leave a hole (h⁺) or an electron (e⁻) to the crystal. At a given Fermi level each has its own stable charge, and electrons come and go at that level. A neutral defect is the lowest of its neutral state and its charged ones with their carriers given to the crystal, at the band's edge or self-trapped. Each charge has the lowest sites, shape and spin that were found for it, so a level may join states on unlike sites. Levels are thermodynamic. Stable charges, structures and unlabelled values are HSE06's. A level at or just beyond an edge is of a localised state, and may lie inside the real gap, above all where HSE06's is too narrow. Another functional's values are for the same charges, from its own valence band, and may lie outside its own gap. They're left out where no such state was obtained in it, or its lowest isn't counted. A state isn't counted if a carrier has over 30% of its weight spread on the far half of the atoms, so shallow, hydrogen-like levels are missing, and such a donor or acceptor shows as charged across the gap. Nor is one in which the host breaks down at an extreme charge, by joining its anions with more holes than the parts bring or by further atoms leaving their sites, though most that have a milder charge's shape do count, as do most pairs with v_O at +2. Such states weren't searched in full. A state's energy is its cell's less the perfect cell's, with its electrons exchanged at the valence band's top and no reservoir for its atoms. Its nearest atoms are in Å from its middle. An atom's moment is the spin in its share of the cell, which can be a neighbour's dangling bond's. A small v is a vacancy.", "notes_with_values_in_HSE06_unless_they_name_another_method": [], "band_gap_eV": {"HSE06": 1.14, "r2SCAN": 0.77}, "binding_energies": {"at_fixed_charge": [{"reaction": "Bi_Si(+1) + Bi_Si(+1) → Bi_Si–Bi_Si(+2)", "binding_eV": {"HSE06": -0.45, "r2SCAN": -0.43, "r2SCAN_in_the_large_cell": -0.41}}, {"reaction": "Bi_Si(0) + Bi_Si(+1) → Bi_Si–Bi_Si(+1)", "binding_eV": {"HSE06": -0.14}}, {"reaction": "Bi_Si(0) + Bi_Si(0) → Bi_Si–Bi_Si(0)", "binding_eV": {"HSE06": 0.14}}], "by_fermi_level_in_HSE06": [{"fermi_level": "the valence band's top", "reaction": "Bi_Si(+1) + Bi_Si(+1) → Bi_Si–Bi_Si(+2)", "binding_eV": {"HSE06": -0.45}}, {"fermi_level": "mid-gap", "reaction": "Bi_Si(+1) + Bi_Si(+1) → Bi_Si–Bi_Si(+2)", "binding_eV": {"HSE06": -0.45}}, {"fermi_level": "the conduction band's bottom", "reaction": "Bi_Si(0) + Bi_Si(0) → Bi_Si–Bi_Si(0)", "binding_eV": {"HSE06": 0.14}}], "between_neutral_defects_in_HSE06": {"binding_eV": {"HSE06": 0.14}, "with_their_carriers_in_the_crystal": []}, "further_apart_in_r2SCAN": {"charge": 2, "about": "Some pairings beyond nearest neighbours, on the nearest pair's kinds of site, each relaxed once at its spin, with no search. A negative energy means that it's bound more strongly.", "pairings": [{"sites_apart_Å": 3.85, "energy_above_the_nearest_pair_eV": {"r2SCAN": -0.07}}, {"sites_apart_Å": 4.52, "energy_above_the_nearest_pair_eV": {"r2SCAN": -0.17}}, {"sites_apart_Å": 5.45, "energy_above_the_nearest_pair_eV": {"r2SCAN": -0.18}}]}}, "stable_charges_in_HSE06": [2, 1, 0], "charge_transition_levels": [{"transition": "(+2/+1)", "above_valence_band_eV": {"HSE06": 0.8, "r2SCAN": 0.48, "r2SCAN_in_the_large_cell": 0.5}, "below_conduction_band_in_HSE06_eV": 0.35}, {"transition": "(+1/0)", "above_valence_band_eV": {"HSE06": 0.82, "r2SCAN": 0.63, "r2SCAN_in_the_large_cell": 0.62}, "below_conduction_band_in_HSE06_eV": 0.32}], "parts_alone": {"Bi_Si": {"stable_charges_in_HSE06": [1, 0], "charge_transition_levels": [{"transition": "(+1/0)", "above_valence_band_eV": {"HSE06": 1.1}, "below_conduction_band_in_HSE06_eV": 0.04}]}}, "states": [{"method": "HSE06, with r²SCAN's change to the finer mesh in its energy", "charge": 2, "stable_for_fermi_levels_eV": [0.0, 0.8], "net_spin_μB": 0, "structure": "One Bi lies on a 4-fold site of Si, with 3 Si at 2.61 Å and 1 Bi at 2.87 Å. One Bi lies on a 4-fold site of Si, with 3 Si at 2.61 Å and 1 Bi at 2.87 Å. Those two atoms are 2.87 Å apart.", "energy_eV": {"HSE06": -23525.984}, "of_which_Kumagai_Oba_correction_eV": 0.667, "nearest_atoms": ["Bi 0.83 -0.82 -0.83", "Bi -0.83 0.82 0.83", "Si 0.86 2.23 2.23", "Si 2.23 -2.23 0.86", "Si -0.86 -2.23 -2.23", "Si -2.23 2.23 -0.86", "Si 2.24 0.87 -2.24", "Si -2.24 -0.87 2.24"]}, {"method": "HSE06, with r²SCAN's change to the finer mesh in its energy", "charge": 1, "stable_for_fermi_levels_eV": [0.8, 0.82], "net_spin_μB": 1, "structure": "One Bi lies on a 4-fold site of Si, with 3 Si at 2.61 Å and 1 Bi at 2.90 Å. One Bi lies on a 4-fold site of Si, with 3 Si at 2.61 Å and 1 Bi at 2.90 Å. Those two atoms are 2.90 Å apart. No atom near it has a moment of 0.1 μB.", "energy_eV": {"HSE06": -23525.187}, "of_which_Kumagai_Oba_correction_eV": 0.244, "nearest_atoms": ["Bi -0.83 0.85 0.83", "Bi 0.83 -0.85 -0.83", "Si -2.25 2.25 -0.85", "Si 0.85 2.25 2.25", "Si 2.25 -2.25 0.85", "Si -0.85 -2.25 -2.25", "Si -2.23 -0.85 2.23", "Si 2.24 0.85 -2.24"]}, {"method": "HSE06, with r²SCAN's change to the finer mesh in its energy", "charge": 0, "stable_for_fermi_levels_eV": [0.82, 1.14], "net_spin_μB": 0, "structure": "One Bi lies on a 4-fold site of Si, with 3 Si at 2.63 to 2.64 Å and 1 Bi at 3.23 Å. One Bi lies between the sites, with 6 Si at 2.59 to 3.13 Å and 1 Bi at 3.23 Å. A 4-fold site of Si is empty, 2.10 Å from the Bi and 1.13 Å from the Bi. Those two atoms are 3.23 Å apart.", "energy_eV": {"HSE06": -23524.363}, "of_which_Kumagai_Oba_correction_eV": 0, "nearest_atoms": ["Bi -1.02 1.04 1.02", "Bi 0.84 -0.85 -0.83", "Si 1.74 -1.74 1.42", "Si -1.42 -1.74 -1.74", "Si 1.73 1.41 -1.73", "Si -2.65 2.65 -0.27", "Si 0.27 2.65 2.66", "Si -2.64 -0.27 2.64", "Si 0.15 -2.99 -2.99", "Si 2.99 -2.99 -0.15", "Si 2.99 -0.15 -2.99"], "next_state_found": {"method": "HSE06, with r²SCAN's change to the finer mesh in its energy", "higher_by_eV": {"HSE06": 0.2}, "net_spin_μB": 0, "structure": "One Bi lies on a 4-fold site of Si, with 3 Si at 2.61 to 2.62 Å and 1 Bi at 2.92 Å. One Bi lies on a 4-fold site of Si, with 3 Si at 2.61 to 2.62 Å and 1 Bi at 2.92 Å. Those two atoms are 2.92 Å apart."}}], "search": {"charges_tried": [-2, -1, 0, 1, 2, 3, 4], "r2SCAN_relaxations_in_the_small_cell": 268, "r2SCAN_relaxations_in_the_main_cell": 14, "HSE06_relaxations": 8}, "host_crystal": {"lattice": "relaxed in r²SCAN", "primitive_cell_Å": ["0.0000 2.7221 -2.7221", "-2.7221 -2.7221 0.0000", "0.0000 2.7221 2.7221"], "atoms_Å": ["Si -2.0415 0.6805 -2.0416", "Si -0.6805 2.0416 2.0416"], "static_permittivity_in_r2SCAN_xx_yy_zz": [11.7, 11.7, 11.7], "supercells": {"small": {"atoms": 64, "nearest_image_Å": 10.9}, "main": {"atoms": 216, "nearest_image_Å": 16.3, "matrix": [[-3, -6, -3], [-3, 0, 3], [-3, 0, -3]], "k_point": [0.23, -0.23, -0.25]}, "large": {"atoms": 512, "nearest_image_Å": 21.8}}}, "run_times": ["search of many r²SCAN relaxations, four at a time, in the small cell, 9 runs (64 atoms): 203 to 1,003 s each on 16 vCPUs (AMD EPYC).", "r²SCAN relaxation, in the main cell, 18 runs: 70 to 391 s each on 8 vCPUs (AMD EPYC, Intel Xeon).", "HSE06 band edges, in the primitive cell (2 atoms): 7 s on 32 vCPUs (AMD EPYC).", "r²SCAN band edges, in the primitive cell, 2 runs (2 atoms): 6 to 14 s each on 32 vCPUs (AMD EPYC).", "HSE06 relaxation, in the main cell, 9 runs: 7 to 25 s each on one H100.", "r²SCAN single point, in the main cell on 2×2×2 k-points, 18 runs: 87 to 314 s each on 16 vCPUs (AMD EPYC).", "r²SCAN single point, in the main cell, 7 runs: 66 to 169 s each on 8 vCPUs (AMD EPYC, Intel Xeon).", "r²SCAN relaxation, in the large cell: 113 s on 32 vCPUs (AMD EPYC).", "r²SCAN relaxation, in the large cell, 3 runs: 8 to 15 s each on one H100."]}